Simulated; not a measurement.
{"formula": "BaGa2Sn", "space_group": "Pnma", "property": "electric field gradients and quadrupole couplings", "method": {"name": "r²SCAN", "program": "dft", "known_error": "In our tests on 74 crystals, 83 quadrupole couplings of various elements lay typically 10% from the measured ones, and within 25% four times in five, though small ones can be far off."}, "notes": ["The gradients are for atoms at rest. Vzz is the tensor's principal value of largest size. A coupling is the size of eQVzz/h, for the isotope's tabulated quadrupole moment Q (Stone, IAEA, INDC(NDS)-0833, 2021). A site's number counts its element's sites in the structure's order.", "Spin–orbit coupling is left out, which can move the gradients at and beside Sn. In our tests it moved some heavy elements' by next to nothing, and Bi's in Bi₂Se₃ by over half."], "caution": "Some of these results are doubtful; see the notes after them.", "values": {"sites": {"Ba": {"Vzz_1e21_V_per_m2": -0.62, "asymmetry": 0.58, "isotope": "137Ba", "quadrupole_coupling_size_MHz": 3.55, "highest_NQR_line_MHz": 1.87}, "Ga1": {"Vzz_1e21_V_per_m2": -4.05, "asymmetry": 0.95, "Vzz_axis": "at 45° to its shortest bond (to Ga)", "isotope": "69Ga", "quadrupole_coupling_size_MHz": 16.7, "highest_NQR_line_MHz": 9.56}, "Ga2": {"Vzz_1e21_V_per_m2": -4.92, "asymmetry": 0.77, "Vzz_axis": "at 62° to its shortest bond (to Ga)", "isotope": "69Ga", "quadrupole_coupling_size_MHz": 20.3, "highest_NQR_line_MHz": 11.1}, "Sn": {"Vzz_1e21_V_per_m2": 10.5, "asymmetry": 0.66}}}, "structure": {"cell": {"a": 7.773, "b": 4.708, "c": 11.934}, "sites": [["Ba", "4c", 0.1317, 0.25, 0.1329], ["Ga", "4c", 0.0324, 0.25, 0.6589], ["Ga", "4c", 0.1899, 0.25, 0.8468], ["Sn", "4c", 0.1444, 0.25, 0.4319]], "relaxed_in": "r²SCAN", "starting_structure": "a calculated one from the Alexandria database"}, "ground_state": {"method": "r²SCAN", "program": "dft", "energy_above_hull_meV_per_atom": 67, "magnetic_order": "none"}, "notes_on_the_results": {"notes": ["By Löwdin's projections, Ga1's p orbital along the axis of Vzz holds 0.73 electrons, and the two across it 0.69 each on average; Ga2's p orbital along the axis of Vzz holds 0.84 electrons, and the two across it 0.68 each on average. These counts move charge from anions to cations, so they compare only between sites with like neighbours, and to about 0.03 electron. In our tests an imbalance of under 0.2 electron followed the gradient poorly.", "At Ba and Sn, a coarser mesh of k-points may change the gradient by up to a quarter, or by 0.04 × 10²¹ V/m² where it is small.", "Where the asymmetry is near 1, Vzz's sign and axis say little."]}, "run_times": {"this_property": ["r²SCAN single point with electric field gradients, 2 runs (16 atoms): 24 s (210 k-points) and 42 s (432 k-points) on 16 vCPUs (Intel Xeon).", "r²SCAN single point (16 atoms, 210 k-points): 20 s on 16 vCPUs (AMD EPYC).", "Together these used 23 vCPU-minutes."]}}